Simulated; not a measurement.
{"material": "amorphous Al₄₅B₃₉Si₁₆ oxynitride with 46% N", "nominal_atomic_percent": {"Al": 19.7, "B": 17.07, "N": 25.86, "O": 30.36, "Si": 7.0}, "how_its_cells_were_made": "The learned potential PET-MAD-S 1.6 cooled 6 melts of about 100 atoms (starting temperature 3600 to 4200 K) at 100 to 120 K/ps, with its pressure corrected to DFT's, to 45% of their starting temperature, and then to 300 K in a few ps. VASP, in r²SCAN+rVV10 without spin, then relaxed each glass's atoms and volume at 0 K. Springs kept the hot anions from pairing. So fast a quench leaves more disorder than a real glass has, and the composition may really crystallise or unmix.", "caution": "Some of these results are doubtful; see the notes after them.", "cell": "Number 5 of 6. One cell's values scatter about the glass's.", "atoms_in_the_cell": {"Al": 19, "B": 17, "N": 26, "O": 29, "Si": 7}, "structure": {"method": "A learned potential's quench, last relaxed in r²SCAN+rVV10 by our DFT code.", "cubic_cell_side_angstrom": 10.129, "positions_angstrom": {"Al": [[0.89, 6.05, 1.9], [4.92, 5.47, 2.7], [0.98, 1.26, 7.01], [4.04, 8.41, 1.45], [7.89, 0.87, 3.75], [8.9, 0.82, 0.64], [3.33, 0.56, 9.02], [6.65, 7.91, 4.94], [6.54, 4.89, 7.09], [8.64, 3.16, 5.69], [5.22, 2.78, 8.82], [6.22, 1.6, 6.2], [1.08, 8.2, 7.18], [2.28, 3.48, 9.0], [8.72, 6.51, 6.16], [10.11, 4.81, 4.05], [9.88, 7.08, 9.17], [1.32, 9.52, 9.93], [4.67, 9.73, 4.44]], "B": [[9.54, 8.46, 1.39], [7.02, 1.39, 8.99], [3.83, 8.22, 7.28], [9.97, 3.32, 2.13], [5.5, 9.79, 7.99], [7.73, 9.14, 8.86], [6.69, 3.39, 3.39], [5.92, 7.12, 0.83], [7.59, 5.9, 9.66], [3.38, 1.96, 5.12], [2.78, 3.81, 6.33], [3.35, 5.98, 0.42], [6.04, 7.33, 8.17], [6.55, 5.65, 4.44], [4.87, 2.9, 1.92], [2.54, 6.17, 3.92], [7.28, 2.82, 0.95]], "N": [[9.64, 0.39, 4.11], [6.78, 2.63, 9.73], [1.23, 6.07, 3.75], [6.39, 2.98, 2.03], [6.0, 4.46, 3.93], [3.08, 5.15, 9.38], [5.9, 1.14, 8.02], [0.12, 3.03, 3.52], [0.23, 9.7, 6.69], [7.13, 6.23, 0.83], [4.64, 1.3, 5.2], [4.66, 7.06, 7.79], [6.5, 6.75, 3.43], [3.67, 9.36, 2.99], [8.41, 8.23, 2.25], [3.03, 9.79, 0.51], [6.48, 8.74, 8.19], [4.59, 6.57, 0.99], [10.11, 9.67, 0.98], [7.98, 0.4, 9.25], [6.93, 6.08, 5.76], [4.12, 9.55, 7.84], [0.51, 4.33, 1.4], [8.85, 2.76, 1.04], [5.9, 8.54, 1.08], [6.93, 6.15, 8.43]], "O": [[8.43, 8.21, 5.41], [8.92, 5.57, 2.95], [3.63, 2.31, 9.37], [2.68, 7.94, 6.62], [8.57, 8.17, 9.23], [1.24, 8.06, 8.96], [2.28, 2.92, 7.26], [5.01, 4.26, 7.78], [2.36, 6.52, 1.17], [7.08, 3.24, 6.59], [1.77, 1.26, 2.53], [3.79, 6.23, 3.86], [6.54, 9.6, 3.68], [5.19, 8.54, 5.56], [4.16, 4.03, 1.95], [1.59, 0.72, 8.66], [2.04, 1.33, 5.09], [4.34, 1.64, 1.87], [7.64, 2.62, 4.12], [9.26, 4.85, 5.58], [2.9, 5.15, 6.66], [8.93, 5.29, 9.52], [7.65, 0.58, 5.67], [9.85, 2.27, 6.43], [9.98, 6.83, 7.33], [3.25, 3.35, 5.15], [0.55, 3.33, 9.08], [7.67, 0.59, 1.93], [10.05, 7.18, 0.93]], "Si": [[0.83, 1.46, 3.86], [3.14, 0.52, 2.04], [7.85, 6.61, 2.37], [9.15, 9.78, 5.58], [9.72, 3.96, 0.04], [3.86, 5.55, 7.93], [7.02, 9.21, 2.11]]}}, "density": {"method": "The volume that VASP's r²SCAN+rVV10 gave after the learned potential's quench.", "known_error": "It was 4% from the measured density (root mean square) in 45 oxide glasses and dense films.", "g_per_cm3": 2.75}, "thermal_conductivity": {"method": "Calculated by the harmonic theory of Allen and Feldman, in r²SCAN+rVV10 without spin, by our plane-wave PAW DFT code. That relaxed the cell's atoms again at its volume, to 0.003 eV/Å, and found its force constants by perturbation theory, at 500 eV and Γ. They were interpolated to 4×4×4 wavevectors, with the long-ranged forces of the Born charges. A mode's diffusivity sums its couplings to the others by the heat flux, and we gave that sum's delta function a Gaussian's standard deviation of 1.9 meV, which is four spacings of the lower half of the modes. The modes have Bose–Einstein statistics, and the structure is frozen at every temperature. Anharmonicity, the long free paths of sound waves, any electrons' heat and a film's interfaces are left out.", "known_error": "It usually reads low, and it failed its check on films. For about 55 bulk oxide glasses at room temperature, it gave a median 0.8 of the measured value, and 0.65 to 1.1 for eight in ten. About a quarter of those were measured as diffusivities, which we multiplied by our own heat capacities. For 19 oxide and nitride films the median was 0.8 too, but that range was 0.5 to 1.6, and it predicted the changes between one laboratory's films no better than assuming none. In–Zn and In–Ga–Zn oxides read 0.45 to 0.75, and no oxide of Hf or Zr could be checked. Other temperatures are nearly unchecked, and the cold values can be much lower still, as Si₃N₄'s was at 100 K.", "at_300_k_w_per_m_k": 1.17, "along_x_y_and_z_at_300_k_w_per_m_k": [1.25, 1.29, 0.987], "by_temperature_w_per_m_k": {"100 K": 0.472, "150 K": 0.725, "200 K": 0.919, "250 K": 1.06, "300 K": 1.17, "400 K": 1.32, "500 K": 1.41, "600 K": 1.47}}, "dielectric_response": {"method": "Perturbation theory in r²SCAN+rVV10 by our DFT code, on a shifted 2×2×2 mesh, with the ions' part from the harmonic modes at Γ. One soft mode can dominate that part in a cell.", "known_error": "These weren't themselves checked against measurements. In 356 oxide cells both constants were a median 2% above those of a method in VASP, whose static constant erred by about 25% against measured oxides. That one was 1.6 to 1.8 times too high for five of nine films with much La or Zr, and only 0.4 to 0.6 of the four highest measured constants, those of Nb₂O₅, SrTa₂O₆, LaLuO₃ and a bismuth borate.", "electronic_dielectric_constant": 3.26, "static_dielectric_constant": 7.96, "mean_born_charges_e": {"Al": 2.79, "B": 2.08, "N": -2.14, "O": -1.91, "Si": 3.21}}, "notes_on_the_results": {"caution": ["In this cell, as last relaxed in r²SCAN+rVV10 by our DFT code, boron has only two neighbours within 2 Å at 1 of 17 sites. The learned potential's fast quench often leaves such atoms, which a real glass needn't have. In r²SCAN+rVV10, cells with them typically have a harmonic mode at 1,800 to 2,100 cm⁻¹, which cells without them lack."]}, "run_times": ["r²SCAN+rVV10 relaxation, perturbation theory with a field and Allen–Feldman sums in our DFT code (98 atoms): 295 s on 16 vCPUs (AMD EPYC)."]}